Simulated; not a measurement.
{"formula": "Ge2Nb2O7", "space_group": "P2_1", "property": "elastic stiffness", "method": {"name": "r²SCAN, from the stresses under small strains with the atoms relaxed, at 0 K", "program": "dft", "known_error": "In our tests of r²SCAN on semiconductors and insulators without moments, the bulk modulus was typically 6% from the measured one (167 crystals), and the shear modulus 4%, mostly too high (57)."}, "notes": ["The remaining notes are on the crystal's structure and ground state.", "The gap in r²SCAN is typically 20 to 30% too narrow, by our tests."], "caution": "Some of these results are doubtful; see the notes after them.", "structure": {"cell": {"a": 7.908, "b": 5.698, "c": 13.452, "beta": 95.82}, "sites": [["Ge", "2a", 0.0774, 0, 0.0715], ["Ge", "2a", 0.1923, 0.6102, 0.3586], ["Ge", "2a", 0.3247, 0.1286, 0.5958], ["Ge", "2a", 0.3538, 0.5101, 0.9293], ["Nb", "2a", 0.0302, 0.5525, 0.6111], ["Nb", "2a", 0.088, 0.0291, 0.8146], ["Nb", "2a", 0.4249, 0.5402, 0.1739], ["Nb", "2a", 0.4659, 0.0509, 0.3753], ["O", "2a", 0.0007, 0.2704, 0.487], ["O", "2a", 0.0365, 0.7366, 0.7253], ["O", "2a", 0.0373, 0.2161, 0.6887], ["O", "2a", 0.0429, 0.8585, 0.9389], ["O", "2a", 0.117, 0.3212, 0.8929], ["O", "2a", 0.1957, 0.5865, 0.21], ["O", "2a", 0.2236, 0.9557, 0.3818], ["O", "2a", 0.276, 0.4787, 0.6078], ["O", "2a", 0.3141, 0.9937, 0.8087], ["O", "2a", 0.3675, 0.3721, 0.0581], ["O", "2a", 0.4493, 0.2485, 0.2711], ["O", "2a", 0.4638, 0.2357, 0.4909], ["O", "2a", 0.4762, 0.8125, 0.1086], ["O", "2a", 0.4804, 0.725, 0.3167]], "relaxed_in": "r²SCAN", "starting_structure": "a calculated one from the Alexandria database"}, "values": {"bulk_modulus_GPa": null, "shear_modulus_GPa": null, "young_modulus_GPa": null, "poisson_ratio": null, "elastically_stable": null, "elastic_constants_GPa": null, "density_g_per_cm3": 4.88}, "ground_state": {"method": "r²SCAN", "program": "dft", "energy_above_hull_meV_per_atom": 125, "magnetic_order": "none"}, "notes_on_the_results": {"notes": ["A strain of about 1% moves atoms by up to 0.22 Å, too far for the stresses to be taken as linear in it, so there are no reliable elastic constants. The crystal is very soft along that motion, or unstable. Atoms of the site O4, counting that element's sites in the structure's order, move furthest, one of them roughly along b, under the strain ε₂ = +1%, ε₄ = −1.5% (x along a and y in the plane of a and b).", "A linear fit to the stresses all the same gives, in GPa, C₁₁ = 178, C₁₂ = 54.5, C₁₃ = 55.7, C₂₂ = 85.7, C₂₃ = 42.1, C₃₃ = 143, C₄₄ = 7.8, C₅₅ = 44.4, C₆₆ = 51.1, C₁₅ = −9.3, C₂₅ = −5.2, C₃₅ = −24.9, C₄₆ = 6.3 (atoms relaxed under strains of about 1%, x along a and y in the plane of a and b). Hill's mean of those gives a bulk modulus of 73.3 GPa and a shear modulus of 29.1 GPa. These numbers may be far off, and don't count as results."]}, "run_times": {"this_property": ["r²SCAN relaxation in a fixed cell for the elastic constants, 4 runs (44 atoms, 36 k-points): from 4.1 min (7 steps) to 12 min (9 steps) on 4 vCPUs, summing to 25 min.", "r²SCAN relaxation in a fixed cell for the elastic constants, 4 runs (44 atoms, 36 k-points): from 7 s (8 steps) to 9 s (9 steps) on one H100 GPU, summing to 31 s.", "Together these used 99 vCPU-minutes and 31 s of an H100."]}}